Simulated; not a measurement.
{"formula": "Sr2GdCu2RuO8", "space_group": "P4/mbm", "property": "altermagnetism and spin splitting", "method": {"name": "r²SCAN+U (U = 3 eV on Cu)", "program": "The DFT code and BoltzTraP2 26.3.1", "known_error": "Its classing of a given order agreed with a second analysis for all 137 antiferromagnets in our tests, and r²SCAN overstated the largest splitting by 40% in the one metal that we set against photoemission (Yang et al., arXiv:2405.12575)."}, "notes": ["These values belong to the calculated collinear order, which may well not be the real one, and another order would have others.", "The remaining notes are on the crystal's structure and ground state.", "r²SCAN+U can choose the wrong magnetic order, or give one to a crystal that really has none."], "caution": "The crystal's structure or ground state is in some doubt; see the notes after the results.", "structure": {"cell": {"a": 5.419, "c": 11.597}, "sites": [["Sr", "4f", 0, 0.5, 0.1945], ["Gd", "2c", 0, 0.5, 0.5], ["Cu", "4e", 0, 0, 0.3578], ["Ru", "2a", 0, 0, 0], ["O", "4e", 0, 0, 0.1662], ["O", "4g", 0.1902, 0.6902, 0], ["O", "8k", 0.2507, 0.7507, 0.3723]], "relaxed_in": "r²SCAN+U (U = 3 eV on Cu)", "starting_structure": "a calculated one from the Materials Project"}, "values": {"is_altermagnet": true, "largest_spin_moment_within_a_sphere_μB": 6.89, "wave_type": "d", "mean_splitting_in_the_top_1_eV_of_filled_states_eV": 0.009, "mean_splitting_in_the_bottom_1_eV_of_empty_states_eV": 0.033, "largest_splitting_in_those_filled_states_eV": 0.117, "largest_spin_polarisation_of_a_current_percent": null, "is_clearly_below_other_sorts_of_order": false, "best_other_order_less_best_altermagnet_meV_per_magnetic_atom": null}, "measured": ["Measured on RuSr2GdCu2O8 (P4/mmm): ordered moment 7 μB (for Gd, along c)."], "ground_state": {"method": "r²SCAN+U", "program": "dft", "energy_above_hull_meV_per_atom": 15, "magnetic_order": "antiferromagnetic", "kind_of_order_is_decided_in_this_method": false}, "notes_on_the_results": {"notes": ["In the calculated order, Cu and Ru spins are opposed in all of the Cu–Cu pairs at 3.30 Å and in all at 3.83 Å. In the calculated order, Gd spins are opposed in all of the Gd–Gd pairs at 3.83 Å and in none at 5.42 Å. The real crystal's pattern can be another.", "It is an altermagnet, of d-wave type. No translation or inversion takes one spin's atoms to the other's, but a glide reflection does. So the two spins' bands are split, with a sign that changes across two surfaces through Γ. Of the orders that were searched, the best that isn't an altermagnet came out no higher than it. That compares the best order of each sort on the structure and k-points of the search's rougher runs, and so leaves out what each gains by relaxing. An order that alternates from cell to cell is no altermagnet. For each of the 7 distinct ways to double the cell, the one that is most like this order was also run, with no atom moved from this order's own relaxed structure. The lowest of those, which alternates across the (001) planes, lies within 4 meV per Gd or Cu or Ru atom of it, which is too close to rank.", "The splittings leave out spin–orbit coupling, and are between each band and the same band of the other spin at its k-point. A mean splitting is over a mesh of 251 k-points that is skewed to keep off the planes where symmetry allows no splitting. The largest splitting found in the top 1 eV of the filled states is 0.12 eV, between −0.88 and −0.77 eV from the Fermi level, at a point near k = (0.33, 0.17, 0.5). Bands are paired in order of energy, which understates a splitting where they cross. By BoltzTraP2, at 300 K and with one relaxation time for both spins, a current is polarised by 0% at most, which is less than the k-mesh resolves. Here k is in the reciprocal axes of the conventional cell.", "The remaining notes are on the crystal's structure and ground state.", "Learned potentials relaxed some other structures of this formula and put them higher, and DFT didn't calculate them, so one may still be lower.", "The magnetic order is undecided, since the lowest states are too close to rank with confidence.", "The crystal comes out as a metal with its U, which suits insulators: a U favours moments, and an order of charges or orbitals that would open a gap can be missed.", "The ground state leaves out spin–orbit coupling, which is strong on Ru, and can change or remove the moments, and with them the order and any gap."]}, "run_times": {"this_property": ["r²SCAN+U single point with band energies (28 atoms, 392 k-points, bands at 125 k-points, spin-polarised): 4.3 min on 16 vCPUs (AMD EPYC).", "BoltzTraP2, band interpolation and Boltzmann transport for one spin (28 atoms, 5 bands, 186 irreducible k-points): 2 s on 16 vCPUs (Intel Xeon).", "r²SCAN+U single point, 8 runs (spin-polarised): from 65 s (28 atoms, 128 k-points) to 2.9 min (56 atoms, 64 k-points) on 16 vCPUs (AMD EPYC), summing to 17 min.", "Together these used 5.6 vCPU-hours."]}}